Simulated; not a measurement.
{"formula": "Rb8CmO6", "space_group": "P-1", "property": "electric field gradients and quadrupole couplings", "method": {"name": "r²SCAN+rVV10", "program": "dft", "known_error": "In our tests on 74 crystals, none a known magnet or with a U, 83 quadrupole couplings lay typically 10% from the measured ones, but small ones can be far off, and in four salts with nearly degenerate d orbitals Fe's Mössbauer splittings were mostly 1.6 to 3 times too large."}, "notes": ["The gradients are for atoms at rest. Vzz is the tensor's principal value of largest size. A coupling is the size of eQVzz/h, for the isotope's tabulated quadrupole moment Q (Stone, IAEA, INDC(NDS)-0833, 2021). A site's number counts its element's sites in the structure's order.", "Spin–orbit coupling is left out, which can move the gradients at and beside Cm. In our tests it moved some heavy elements' by next to nothing, and Bi's in Bi₂Se₃ by over half.", "The gradients are those of the magnetic state, whose order, uneven filling of the orbitals or slight distortion can give a site a gradient or an asymmetry that the structure's symmetry forbids. Where it makes a site's atoms differ, the largest is given. An NQR line leaves out the hyperfine field of that order, which would split it.", "The remaining notes are on the crystal's structure and ground state.", "Nearly all the compounds of Cm from which the hull is built are copies of like elements' compounds, so a missing competing phase is likelier than usual.", "A partly filled 5f shell has several states in r²SCAN, and a calculation can end in one that is up to 0.1 eV per atom above the lowest, with another gap and another ranking of the magnetic orders. An order of the 5f electrons can distort a crystal far more here than it really does: in our tests it strained a cubic one by 3.5%.", "The ground state's moments on curium are the spins alone, without the orbital moments that spin–orbit coupling brings. The real moments on curium, and their order, may be quite different, or they may vanish.", "r²SCAN puts the filled 5f levels of curium too high and the empty ones too low, so the real gap may be much wider than r²SCAN's, as it was by 1.5 to 2 eV in our tests of three dioxides.", "With spin–orbit coupling a gap in r²SCAN+rVV10 is usually too narrow, so it needn't be nearer the real one than the gap without.", "r²SCAN+rVV10 can choose the wrong magnetic order, or give one to a crystal that really has none."], "caution": "Some of these results are doubtful; see the notes after them.", "values": {"sites": {"Rb1": {"Vzz_1e21_V_per_m2": -10.9, "asymmetry": 0.28, "Vzz_axis": "at 46° to its shortest bond (to O)", "isotope": "87Rb", "quadrupole_coupling_size_MHz": 35.1, "highest_NQR_line_MHz": 17.8}, "Rb2": {"Vzz_1e21_V_per_m2": -9.59, "asymmetry": 0.39, "Vzz_axis": "at 38° to its shortest bond (to O)", "isotope": "87Rb", "quadrupole_coupling_size_MHz": 30.9, "highest_NQR_line_MHz": 15.9}, "Rb3": {"Vzz_1e21_V_per_m2": 10.1, "asymmetry": 0.15, "Vzz_axis": "at 59° to its shortest bond (to O)", "isotope": "87Rb", "quadrupole_coupling_size_MHz": 32.5, "highest_NQR_line_MHz": 16.3}, "Rb4": {"Vzz_1e21_V_per_m2": -6.73, "asymmetry": 0.64, "Vzz_axis": "at 40° to its shortest bond (to O)", "isotope": "87Rb", "quadrupole_coupling_size_MHz": 21.7, "highest_NQR_line_MHz": 11.6}, "Cm": {"Vzz_1e21_V_per_m2": null}, "O1": {"Vzz_1e21_V_per_m2": -1.48, "asymmetry": 0.96, "isotope": "17O", "quadrupole_coupling_size_MHz": 0.914, "highest_NQR_line_MHz": 0.243}, "O2": {"Vzz_1e21_V_per_m2": 6.47, "asymmetry": 0.23, "isotope": "17O", "quadrupole_coupling_size_MHz": 4.01, "highest_NQR_line_MHz": 1.19}, "O3": {"Vzz_1e21_V_per_m2": -1.66, "asymmetry": 0.89, "isotope": "17O", "quadrupole_coupling_size_MHz": 1.03, "highest_NQR_line_MHz": 0.277}}}, "structure": {"cell": {"a": 7.049, "b": 7.172, "c": 8.497, "alpha": 65.26, "beta": 66.01, "gamma": 60.7}, "sites": [["Rb", "2i", 0.0875, 0.7611, 0.6646], ["Rb", "2i", 0.2515, 0.5144, 0.3437], ["Rb", "2i", 0.3269, 0.3569, 0.9933], ["Rb", "2i", 0.4809, 0.0961, 0.6814], ["Cm", "1a", 0, 0, 0], ["O", "2i", 0.0662, 0.3398, 0.8063], ["O", "2i", 0.209, 0.9386, 0.1577], ["O", "2i", 0.3293, 0.7879, 0.8057]], "relaxed_in": "r²SCAN+rVV10", "starting_structure": "a guess, made by putting other elements into another crystal's structure, with its cell estimated from like compounds, by learned potentials and a fit to DFT's volumes"}, "ground_state": {"method": "r²SCAN+rVV10", "program": "dft", "energy_above_hull_meV_per_atom": 66, "magnetic_order": "ferromagnetic", "kind_of_order_is_decided_in_this_method": false}, "notes_on_the_results": {"notes": ["In 10²¹ V/m², Vzz comes out as +6.6 (asymmetry 0.39) at Cm. That isn't given as a value, since the f shell may be partly filled, and this calculation can't be relied on for which of its orbitals are filled.", "Where the asymmetry is near 1, Vzz's sign and axis say little.", "The remaining notes are on the crystal's structure and ground state.", "The crystal's relaxation began in space group R-3 with 15 atoms in the primitive cell, and didn't keep that symmetry.", "The crystal's strongest bonds, judged by their lengths, formed layers before its relaxation, and now form a three-dimensional network.", "The magnetic order is undecided, since the lowest states are too close to rank with confidence. The spins lie 7.0 Å or more apart and hardly couple, so they would be paramagnetic at all but the lowest temperatures."]}, "run_times": {"this_property": ["r²SCAN+rVV10 single point with electric field gradients (15 atoms, 144 k-points, spin-polarised): 60 s on 16 vCPUs (Intel Xeon)."]}}